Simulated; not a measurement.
{"formula": "Li4VF7", "space_group": "F-43m", "property": "band gap", "method": {"name": "HSE06, without phonons or spin–orbit coupling", "program": "dft", "known_error": "In our tests on 44 magnetic insulators of 3d metals, HSE06 missed the measured gap, mostly an edge of absorption, by 0.7 eV on average, and was usually too wide."}, "notes": ["The least direct gap is taken within one spin.", "Excitations within a partly filled d shell can absorb light far below this gap.", "The remaining notes are on the crystal's structure and ground state.", "r²SCAN+U can choose the wrong magnetic order, or give one to a crystal that really has none."], "caution": "The crystal's structure or ground state is in some doubt; see the notes after the results.", "structure": {"cell": {"a": 8.28}, "sites": [["Li", "16e", 0.374, 0.374, 0.374], ["V", "4a", 0, 0, 0], ["F", "4c", 0.25, 0.25, 0.25], ["F", "24f", 0.237, 0, 0]], "relaxed_in": "r²SCAN+U (U = 1 eV on V)", "starting_structure": "a calculated one from the Materials Project"}, "values": {"band_gap_eV": 3.73, "gap_type": "indirect", "valence_top_at": "X", "conduction_bottom_at": "Γ", "least_direct_gap_eV": 3.79, "least_direct_gap_at": "X", "sizes_of_the_largest_moments_within_atomic_spheres_μB": {"V": 1.57}}, "ground_state": {"method": "r²SCAN+U", "program": "dft", "energy_above_hull_meV_per_atom": 32, "band_gap_eV": 1.88, "magnetic_order": "ferromagnetic", "kind_of_order_is_decided_in_this_method": false}, "notes_on_the_results": {"notes": ["Both edges belong to the majority spin.", "The remaining notes are on the crystal's structure and ground state.", "The magnetic order is undecided, since the lowest states are too close to rank with confidence.", "The gap depends on the order: in r²SCAN+U and on the same k-points, another state, with opposed spins and no net moment, has a gap that is 0.05 eV wider."]}, "run_times": {"this_property": ["HSE06 single point (12 atoms, 4×4×4 k-mesh, spin-polarised): 2.5 min on 16 vCPUs (Intel Xeon)."]}}